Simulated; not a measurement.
{"formula": "BaPd2S4", "space_group": "P2_1/m", "property": "Seebeck coefficient against doping and temperature", "of": {"carriers": "electrons"}, "method": {"name": "Boltzmann equation at a constant relaxation time, on r²SCAN's bands with spin–orbit coupling", "program": "The DFT code and BoltzTraP2 26.3.1", "known_error": "In our only tests with gaps over 1 eV in r²SCAN, on three oxides and TiCoSb, whose gaps reach 2.2 eV, it fell short of all 14 measured coefficients, typically by a third."}, "notes": ["BoltzTraP2 interpolated the bands from 270 k-points that symmetry leaves distinct, and misses further points near the edges by about 1 meV.", "Each mass is that of one parabolic band with as many electrons and the same conductivity or Seebeck coefficient. Those are of the electrons alone, and count the undoped crystal's own among them.", "The values without an axis are for grains of all orientations side by side. In so low a symmetry the axes are the conductivity's principal ones, which are found anew at each doping and temperature.", "While one sign of carrier conducts, the coefficient depends on how the relaxation time changes with energy, and not on its length. The second set of values has scattering in proportion to the density of states, which in doped crystals missed measurements by more, nearly always falling short, and sometimes had the wrong sign.", "The highest power factor is sought among the dopings of 10¹⁷ to 10²¹ per cm³ that give the coefficient the carriers' own sign, and leave the Fermi level within 0.5 eV of the gap.", "Doping only moves the Fermi level in the static crystal's bands, which is crude at 10²¹ per cm³. Phonon drag and polarons are left out, and whether the crystal can be so doped or so heated isn't calculated."], "caution": "Some of these results are doubtful; see the notes after them.", "structure": {"cell": {"a": 6.753, "b": 6.82, "c": 7.269, "beta": 110.05}, "sites": [["Ba", "2e", 0.285, 0.25, 0.4945], ["Pd", "2a", 0, 0, 0], ["Pd", "2e", 0.517, 0.25, 0.0109], ["S", "2e", 0.0263, 0.25, 0.7876], ["S", "2e", 0.7964, 0.25, 0.5094], ["S", "4f", 0.3675, 0.0046, 0.1443]], "relaxed_in": "r²SCAN", "starting_structure": "a calculated one from the Materials Project"}, "values": {"net_doping_per_cm3": [1e+18, 1e+19, 1e+20, 1e+21], "seebeck_coefficient_microvolt_per_K": {"300 K": [-492, -295, -118, -28], "600 K": [-576, -379, -190, -57], "900 K": [-548, -432, -240, -89]}, "seebeck_coefficient_with_scattering_by_density_of_states_microvolt_per_K": {"300 K": [-449, -255, -85, 2], "600 K": [-529, -332, -143, 1], "900 K": [-552, -376, -183, -16]}, "seebeck_coefficient_by_axis_microvolt_per_K": {"best conducting": {"300 K": [-486, -290, -114, -29], "600 K": [-572, -374, -186, -54], "900 K": [-562, -426, -234, -78]}, "second": {"300 K": [-511, -314, -132, -27], "600 K": [-594, -397, -204, -55], "900 K": [-550, -444, -250, -83]}, "third": {"300 K": [-487, -290, -112, -28], "600 K": [-569, -371, -182, -70], "900 K": [-504, -432, -244, -128]}}, "conductivity_over_relaxation_time_1e18_per_ohm_m_s": {"300 K": [0.033, 0.33, 3.3, 24], "600 K": [0.032, 0.31, 3.1, 22], "900 K": [0.035, 0.28, 2.7, 20]}, "conductivity_over_relaxation_time_by_axis_1e18_per_ohm_m_s": {"best conducting": {"300 K": [0.059, 0.59, 5.6, 40], "600 K": [0.054, 0.54, 5.2, 37], "900 K": [0.057, 0.48, 4.6, 31]}, "second": {"300 K": [0.02, 0.21, 2.3, 21], "600 K": [0.022, 0.23, 2.3, 19], "900 K": [0.027, 0.22, 2.2, 16]}, "third": {"300 K": [0.02, 0.2, 1.9, 12], "600 K": [0.018, 0.18, 1.7, 11], "900 K": [0.02, 0.16, 1.5, 11]}}, "undoped_seebeck_coefficient_microvolt_per_K": {"600 K": -414, "900 K": -321}, "undoped_seebeck_coefficient_with_scattering_by_density_of_states_microvolt_per_K": {"600 K": -860, "900 K": -586}, "undoped_seebeck_coefficient_by_axis_microvolt_per_K": {"best conducting": {"600 K": -520, "900 K": -395}, "second": {"600 K": -362, "900 K": -312}, "third": {"600 K": -216, "900 K": -151}}, "undoped_conductivity_over_relaxation_time_1e18_per_ohm_m_s": {"600 K": 0.00032, "900 K": 0.017}, "undoped_conductivity_over_relaxation_time_by_axis_1e18_per_ohm_m_s": {"best conducting": {"600 K": 0.00051, "900 K": 0.026}, "second": {"600 K": 0.00025, "900 K": 0.013}, "third": {"600 K": 0.00021, "900 K": 0.011}}, "undoped_carriers_of_each_sign_per_cm3": {"600 K": 7400000000000000.0, "900 K": 4.4e+17}, "fermi_level_above_the_conduction_band_bottom_eV": {"300 K": [-0.08, -0.02, 0.07, 0.33], "600 K": [-0.22, -0.1, 0.04, 0.31], "900 K": [-0.37, -0.2, -0.01, 0.27]}, "conductivity_mass_in_electron_masses": {"300 K": [0.85, 0.85, 0.86, 1.2], "600 K": [0.89, 0.9, 0.92, 1.3], "900 K": [0.99, 1.0, 1.0, 1.4]}, "seebeck_mass_in_electron_masses": {"300 K": [0.99, 0.98, 0.95, 0.94], "600 K": [0.95, 0.95, 0.94, 0.97], "900 K": [0.97, 0.97, 0.97, 1.0]}, "highest_power_factor_over_relaxation_time_1e10_W_per_m_K2_s": {"300 K": 4.6, "600 K": 12, "900 K": 19}, "doping_at_that_power_factor_per_cm3": {"300 K": 7e+19, "600 K": 2e+20, "900 K": 3e+20}, "seebeck_coefficient_at_that_power_factor_microvolt_per_K": {"300 K": -144, "600 K": -148, "900 K": -154}, "gap_of_these_bands_eV": 1.07}, "ground_state": {"method": "r²SCAN", "program": "dft", "energy_above_hull_meV_per_atom": 0, "magnetic_order": "none"}, "notes_on_the_results": {"notes": ["The undoped crystal's own electrons and holes change the coefficient by 10 μV/K or more up to 10¹⁸ per cm³ at 900 K, and the second set's often at heavier doping and lower temperature too. Those values hang on the gap, and on giving electrons and holes the same relaxation time. r²SCAN usually makes a gap too narrow. HSE06 gives these bands a gap of 1.78 eV.", "The bands have a gap of 1.07 eV, against a gap of 1.07 eV without spin–orbit coupling.", "Within 0.3 eV of their bottom, the conduction bands have minima at the zone-boundary point k = (0.5, 0, −0.5) (one valley). Here k is in the reciprocal axes of the conventional cell. Valleys with a barrier of under 15 meV between them count as one.", "The undoped values hang on the gap, and the coefficient above all on the assumption that electrons and holes have the same relaxation time. At 600 K they hold only for a perfect crystal, since a real one's defects can outnumber so few carriers. At 600 K the coefficient can be tens of μV/K off, since the sums count no state over 18 kT from the Fermi level. At 300 K the gap is too wide for the sums to give them.", "The remaining notes are on the crystal's structure and ground state.", "At its size, the gap in r²SCAN is typically 20 to 40% too narrow, by our tests, and can be under half the real one."]}, "run_times": {"this_property": ["r²SCAN+SOC single point with band energies, 3 runs (14 atoms, 36 k-points): from 21 s (bands at 40 k-points) to 76 s (bands at 213 k-points) on 16 vCPUs (AMD EPYC), summing to 2.2 min.", "BoltzTraP2, band interpolation and Boltzmann transport (14 atoms, 14 bands, 270 irreducible k-points): 4 s on 4 vCPUs (Intel Xeon).", "BoltzTraP2, band interpolation and search for valleys (14 atoms, 14 bands, 270 irreducible k-points): 2 s on 4 vCPUs (Intel Xeon).", "Together these used 36 vCPU-minutes."]}}